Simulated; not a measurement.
{"formula": "LaScNpO6", "space_group": "P-31c", "property": "Bader charges", "method": {"name": "r²SCAN+U (U = 1 eV on Np), with Bader's analysis of the density", "program": "our DFT code", "known_error": "In our tests on over 100 crystals, our DFT code's and VASP's mean charges of an element differed by 0.01 e in the median, and by about 0.3 e at most, in perchlorates, where our DFT code's match a calculation with all the electrons."}, "notes": ["A Bader charge is not an oxidation state: in a salt it's usually smaller, and in an alloy it also counts how the atoms share the space.", "Our own script averages the atoms' charges, and gives any maximum of the density on a bond between two like atoms of a non-metal or metalloid to those atoms.", "The values leave out spin–orbit coupling.", "The remaining notes are on the crystal's structure and ground state.", "The ground state's moments on neptunium are the spins alone, without the orbital moments that spin–orbit coupling brings. The real moments on neptunium, and their order, may be quite different, or they may vanish.", "With spin–orbit coupling a gap in r²SCAN+U is usually too narrow, so it needn't be nearer the real one than the gap without.", "r²SCAN+U can choose the wrong magnetic order, or give one to a crystal that really has none."], "caution": "The crystal's structure or ground state is in some doubt; see the notes after the results.", "structure": {"cell": {"a": 5.547, "c": 10.132}, "sites": [["La", "2b", 0, 0, 0], ["Sc", "2c", "1/3", "2/3", 0.25], ["Np", "2d", "2/3", "1/3", 0.25], ["O", "12i", 0.0066, 0.3645, 0.6416]], "relaxed_in": "r²SCAN+U (U = 1 eV on Np)", "starting_structure": "a calculated one from the Alexandria database"}, "values": {"mean_charges_e": {"La": 2.28, "Sc": 2.09, "Np": 2.81, "O": -1.2}, "mean_basin_volumes_Å3": {"La": 19.6, "Sc": 8.5, "Np": 14.0, "O": 15.5}}, "ground_state": {"method": "r²SCAN+U", "program": "our DFT code", "energy_above_hull_meV_per_atom": 17, "magnetic_order": "ferromagnetic", "kind_of_order_is_decided_in_this_method": false}, "notes_on_the_results": {"notes": ["The remaining notes are on the crystal's structure and ground state.", "The magnetic order is undecided, since the lowest states are too close to rank with confidence.", "The gap depends on the order: in r²SCAN+U and on the same k-points, another state, with opposed spins and no net moment, has a gap that is 0.10 eV wider."]}, "run_times": {"this_property": ["Our DFT code, r²SCAN+U single point with Bader charges (18 atoms, 196 k-points, spin-polarised): 23 s on 16 vCPUs (Intel Xeon)."]}}